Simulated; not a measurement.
{"formula": "Rb2CdCl4", "space_group": "I4/mmm", "property": "point defect", "of": {"defect": "interstitial H"}, "method": {"name": "r²SCAN+rVV10 supercell at one k-point, searched from several starting structures in PBEsol, corrected for its size, and set against HSE06's band edges", "program": "VASP 6.6.1, with our DFT code for the band edges and the permittivity, and pydefect 0.10.1 for the correction", "known_error": "Hydrogen's levels were 0.07 eV from measured ones on average in eight semiconductors, though in wide gaps it came out deep where a shallow state is also seen; formation energies were 0.5 eV off for Schottky and Frenkel pairs, nearly all in halides, and a like calculation of neutral oxygen vacancies was 0.8 eV off."}, "notes": ["Charges from +1 to −1 were calculated, in a supercell of 56 atoms whose images lie 10.3 Å apart. There, at one mean-value k-point, away from Γ, VASP relaxed twelve defect structures with PBEsol, and then, with r²SCAN+rVV10, the best at each charge that the defect held. A relaxation stops, often at its first step in the second functional, once it is predicted to gain under 4 meV more in the first or 8 meV in the second, and that gain is counted. One that runs out of steps may have up to 50 meV left. The size correction (after Kumagai and Oba) uses a static permittivity of 5.1 to 11.2 by axis.", "The remaining notes are on the crystal's structure and ground state.", "The gap of a halide in r²SCAN+rVV10 is typically 25 to 35% too narrow, by our tests."], "caution": "Some of these results are doubtful; see the notes after them.", "structure": {"cell": {"a": 5.17, "c": 16.116}, "sites": [["Rb", "4e", 0, 0, 0.3605], ["Cd", "2a", 0, 0, 0], ["Cl", "4c", 0, 0.5, 0], ["Cl", "4e", 0, 0, 0.1613]], "relaxed_in": "r²SCAN+rVV10", "starting_structure": "a calculated one from the Materials Project"}, "values": {"host_band_gap_eV": 4.58, "stable_charges": [1, -1], "transition_levels": [{"charges": "+1/-1", "above_valence_band_eV": 3.2, "below_conduction_band_eV": 1.39}], "formation_energy_with_fermi_level_at_valence_band_top_eV": {"+1": -0.93, "-1": 5.47}, "formation_energy_with_fermi_level_in_mid_gap_eV": 1.37, "growth_for_these_energies": {"favours_the_defect": "most", "chemical_potentials_from_elements_at_0_K_eV": {"H": -0.71}, "in_equilibrium_with": ["H₂ gas at 1000 K and 1 bar"]}}, "ground_state": {"method": "r²SCAN+rVV10", "program": "our DFT code", "energy_above_hull_meV_per_atom": 16, "magnetic_order": "none"}, "notes_on_the_results": {"notes": ["Aligned by the mean electrostatic potential, HSE06's valence-band top lies 0.51 eV below r²SCAN+rVV10's, and its conduction-band bottom 0.25 eV above r²SCAN+rVV10's, whose gap is 3.82 eV with the supercell's settings. Unless it is said below, a deep level stays put while those edges move, so its depth changes by that edge's shift.", "The level (+1/−1) takes more than one electron at once (negative U), and there the charge 0 lies 0.49 eV higher with its electron self-trapped (and its self-interaction taken out).", "At a charge of +1, it has 1 Cl at 1.37 Å, and 3 Cl atoms have moved 0.6 to 0.8 Å off their sites. At a charge of −1, it has 1 Cd at 1.76 Å, and one Cl atom has moved 2.5 Å away from it.", "The following capture's numbers are only for information, and aren't settled, since one of its two states is never stable. At a charge of 0 the defect can capture a hole from the valence-band top, which frees 3.69 eV. The atoms then move, by 3.3 amu^½ Å in mass-weighted distance, and give 0.95 eV to phonons, so the emission peaks at 2.74 eV. Of that relaxation, 0.39 eV is the correction for the cell's size, mostly for the ions' polarisation beyond it. The motion and its forces are only those within the cell. By the forces that set off that motion, the phonons' mean energy is 35 meV, and so the Huang–Rhys factor is 27. That makes the band 0.43 eV wide at half its height in the cold, and 0.56 eV at 300 K. The two states' parabolas cross 2.0 eV up, which is the classical barrier to capture without light. Any error in HSE06's gap passes into these energies. This capture is at the level (+1/0), 3.69 eV above the valence-band top and 0.89 eV below the conduction-band bottom. That isn't among the levels above, since the state at a charge of 0 misses being stable by 0.49 eV where it comes nearest. In that state the electron traps itself. 40% of its orbital is on one Cd, with 16% in all on two more Cd and 8% on one Cl, up to 5.2 Å away. The first Cd's 5 bonds to Cl, of 2.44 to 2.67 Å, lengthen by between 0.11 and 0.14 Å.", "At a charge of −1 at least one starting structure didn't settle, or rearranged the whole cell, and is left out.", "With the Fermi level at the valence-band top, the formation energy is 2.76 eV at a charge of 0. By these runs that charge is never stable.", "H₂ is taken as no richer than at 1000 K and 1 bar, and all else is at 0 K. Steam and hydrogen's other gaseous compounds are counted only as solids at 0 K, so in a crystal that hydrogen reduces easily the true formation energy is higher. With the Fermi level less than 0.93 eV above the valence-band top its energy is below zero, so it would form until it had pushed the Fermi level back.", "Only its likeliest places were calculated, so a lower one may have been missed. At a charge of −1 it has pushed one Cl so far that it may have taken that atom's site, and left that atom as the interstitial. The two may then cost less apart. Only the nearest neighbours are listed, so longer bonds may be left out. HSE06 often makes so wide a gap too narrow, by a few tenths of an eV or, in the widest, by over 2 eV, so levels may lie further from one edge or both than is given, and one just inside the true gap may be missed. The edges' error also passes into the formation energies of charged states, and of those with a shallow or localised carrier.", "The remaining notes are on the crystal's structure and ground state.", "Learned potentials relaxed some other structures of this formula and put them higher, and DFT didn't calculate them, so one may still be lower."]}, "run_times": {"this_property": ["Our DFT code, r²SCAN single point, 2 runs (7 atoms): 6 s (75 k-points) and 11 s (200 k-points) on 4 vCPUs (AMD EPYC).", "Our DFT code, r²SCAN single point with band energies, 2 runs (7 atoms, 75 k-points): 8 s (bands at 14 k-points) and 11 s (bands at 50 k-points) on 4 vCPUs (AMD EPYC).", "Our DFT code, HSE06 single point with band energies (7 atoms, 32 k-points, bands at 2 k-points): 21 s on 16 vCPUs (AMD EPYC).", "Our DFT code, r²SCAN single point with band energies (7 atoms, 147 k-points, bands at 4 k-points): 11 s on 4 vCPUs (AMD EPYC).", "Our DFT code, r²SCAN DFPT Γ-point phonons, permittivity and Born charges with their ground state (7 atoms, 75 k-points, further k-points of its own for the field's response): 26 s on 16 vCPUs (AMD EPYC).", "pydefect, finite-size charge corrections, 16 runs: 2 to 4 s each on 4 vCPUs, summing to 38 s.", "Its runs, timed or not, include those on the perfect crystal, and any on an element, but not those behind its hull of competing phases."]}}